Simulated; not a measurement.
{"formula": "Ba5AuP2O", "space_group": "Cmc2_1", "property": "Bader charges", "method": {"name": "r²SCAN+rVV10, with Bader's analysis of the density", "program": "our DFT code", "known_error": "In our tests on over 100 crystals, our DFT code's and VASP's mean charges of an element differed by 0.01 e in the median, and by about 0.3 e at most, in perchlorates, where our DFT code's match a calculation with all the electrons."}, "notes": ["Sites are numbered by element in the order of the structure's list, and are given only where an element's atoms differ by 0.05 e or more.", "A Bader charge is not an oxidation state: in a salt it's usually smaller, and in an alloy it also counts how the atoms share the space.", "Our own script averages the atoms' charges, and gives any maximum of the density on a bond between two like atoms of a non-metal or metalloid to those atoms.", "Electrons between the atoms, as in an electride, count as an atom's unless the density has a maximum there.", "The values leave out spin–orbit coupling.", "The remaining notes are on the crystal's structure and ground state.", "r²SCAN+rVV10 can give a metal moments that are too large, or that the real one lacks, and can choose the wrong order."], "caution": "The crystal's structure or ground state is in some doubt; see the notes after the results.", "values": {"mean_charges_e": {"Ba": 1.27, "Au": -1.29, "P": -1.82, "O": -1.45}, "charges_of_unlike_sites_e": {"Ba1": 1.34, "Ba2": 1.15, "Ba3": 1.29, "Ba4": 1.26, "Ba5": 1.33, "P1": -1.91, "P2": -1.72}, "mean_basin_volumes_Å3": {"Ba": 28.2, "Au": 39.6, "P": 39.3, "O": 16.5}}, "structure": {"cell": {"a": 4.968, "b": 18.325, "c": 12.112}, "sites": [["Ba", "4a", 0, 0.0001, 0], ["Ba", "4a", 0, 0.2575, 0.2355], ["Ba", "4a", 0, 0.3534, 0.5437], ["Ba", "4a", 0, 0.3545, 0.9152], ["Ba", "4a", 0, 0.4606, 0.2577], ["Au", "4a", 0, 0.1614, 0.6157], ["P", "4a", 0, 0.0857, 0.2412], ["P", "4a", 0, 0.1707, 0.8701], ["O", "4a", 0, 0.5122, 0.9623]], "relaxed_in": "r²SCAN+rVV10", "starting_structure": "a calculated one from the Alexandria database"}, "ground_state": {"method": "r²SCAN+rVV10", "program": "our DFT code", "energy_above_hull_meV_per_atom": 65, "magnetic_order": "ferromagnetic", "kind_of_order_is_decided_in_this_method": false}, "notes_on_the_results": {"notes": ["The remaining notes are on the crystal's structure and ground state.", "The crystal's relaxation moved far from the starting structure.", "The magnetic order is undecided, since a rougher run with opposed spins, which are slight within the atomic spheres, ended near or below parallel spins and wasn't followed up.", "Spin–orbit coupling takes the ground state's density of states at the Fermi level from 0.27 to 0.32 per eV per atom."]}, "run_times": {"this_property": ["Our DFT code, r²SCAN+rVV10 single point with Bader charges (18 atoms, 160 k-points, spin-polarised): 2.8 min on 16 vCPUs (AMD EPYC)."]}}